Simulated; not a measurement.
{"formula": "ZrMnGa", "space_group": "Imma", "property": "optical response and colour of a metal", "method": {"name": "r²SCAN", "program": "dft", "known_error": "In our tests on 21 metals, its reflectance near 633 nm missed the measured one by 4 percentage points in the median, but by 19 to 28 in copper, TiN and AuAl₂, and in an earlier test by 38 in VN."}, "notes": ["The spectrum is that of independent particles, without local fields or spin–orbit coupling. The free electrons' damping isn't calculated, but taken as 0.1 eV. The transitions between bands are smeared by 0.1 eV, and their lifetimes, which would smooth peaks and dips, are left out.", "A reflectance is a flat surface's at normal incidence, and the colour is that of its mirror reflection in daylight. They and ε are means over polarisations. The film is free-standing and has that mean ε, and the sunlight is AM1.5G. The sphere is far smaller than the wavelength, and a value for a range is a mean over photon energy.", "These are the figures of the magnetic order that is given, and can change much with that order. The plasma energy and colour can be far off if the moments are false.", "The lowest plasmon is taken as the first energy at which ε₁ rises through zero with an ε₂ under 2, or under 5 if that zero is sharp. The strongest peak of energy loss can lie far higher. Over 8 eV ε₁ often grazes zero, so the plasmon can be many eV wide, and another zero could have counted. Its energy hasn't been tested against measurement.", "The remaining notes are on the crystal's structure and ground state.", "r²SCAN can give a metal moments that are too large, or that the real one lacks, and can choose the wrong order.", "r²SCAN's large moments on Mn made several metals' volumes over 5% too large in our tests."], "caution": "The crystal's structure or ground state is in some doubt; see the notes after the results.", "structure": {"cell": {"a": 5.3, "b": 5.292, "c": 7.293}, "sites": [["Zr", "4e", 0, 0.25, 0.6231], ["Mn", "4c", 0.25, 0.25, 0.25], ["Ga", "4a", 0, 0, 0]], "relaxed_in": "r²SCAN", "starting_structure": "a calculated one from the Alexandria database"}, "values": {"unscreened_plasma_energy_of_free_electrons_eV": 3.62, "least_unscreened_plasma_energy_over_polarisations_eV": 3.26, "polarisation_of_plasmon_and_onset": "along b", "lowest_plasmon_eV": 16.28, "interband_onset_eV": null, "reflectance_percent": {"450 nm": 45, "550 nm": 49, "633 nm": 52, "650 nm": 52}, "permittivity_at_633_nm": {"ε1": 0.75, "ε2": 18}, "interband_ε2": {"0.5 eV": 61, "0.75 eV": 44, "1 eV": 31, "1.25 eV": 24, "1.5 eV": 21, "2 eV": 18, "3 eV": 13, "5 eV": 9.6}, "colour_CIELAB": {"L*": 75, "a*": 1, "b*": 4, "C*": 4}, "sunlight_absorbed_by_an_opaque_piece_percent": 45, "daylight_through_a_10_nm_film_percent": 28, "width_of_hyperbolic_range_eV": 0.0, "absorption_of_a_small_sphere_in_water_um2_per_um3": {"400 to 700 nm": 16, "700 to 1350 nm": 6.0}, "mean_interband_ε2_from_800_to_2500_nm": 34}, "ground_state": {"method": "r²SCAN", "program": "dft", "energy_above_hull_meV_per_atom": 38, "magnetic_order": "ferrimagnetic", "kind_of_order_is_decided_in_this_method": false}, "notes_on_the_results": {"notes": ["The free electrons' plasma energy is 3.62 eV (3.3 along a, 4.2 along b and 3.4 along c). The plasmon is given for light polarised along b, where the crystal conducts best. That polarisation's ε₁ first rises through zero at 2.09 eV, but with an ε₂ of 13 that is too damped to count as a plasmon. The lowest zero that is sharp, or has little loss, is the plasmon at 16.28 eV.", "For light polarised along b, the ε₂ of the transitions between bands is already over 1 at 0.3 eV, the lowest energy that is looked at, so no onset is given. A clear window, in which it stays under 1 just above the plasmon, is looked for only where the plasmon lies under 5 eV.", "At 633 nm, by axis, ε is 3.8 + 21i along a, −1.3 + 15i along b and −0.19 + 20i along c. Depending on the polarisation, it reflects 52% along a, 51% along b and 54% along c, a contrast of 3 points.", "The absorption of a small sphere of it in water has no strong, clear peak between 0.5 and 5 eV, but rises to 51 μm² per μm³ by 5 eV. The sphere's plasmon needs ε₁ near −3.5 and a small ε₂.", "From 3.64 eV to 4.98 eV, ε₁ is negative for one polarisation and positive for another, and that is the widest of several such stretches. But to count as hyperbolic it has to be larger in size than ε₂ in both, and no such range is 0.05 eV wide. Within that stretch it comes nearest at 4.52 eV, where ε is 0.08 + 9.6i along a, 1.0 + 13i along b and −0.82 + 10i along c.", "The remaining notes are on the crystal's structure and ground state.", "The magnetic order is undecided, since the lowest states are too close to rank with confidence."]}, "run_times": {"this_property": ["r²SCAN single point with independent-particle optics (6 atoms, 10×10×10 k-mesh, 96 bands, k·p interpolation between the k-points, spin-polarised): 51 s on 16 vCPUs (AMD EPYC)."]}}